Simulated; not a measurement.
{"property": "XPS core-level shifts at a defect", "host": "4H-SiC", "formula": "SiC", "space_group": "P6_3mc", "defect": "Mg on a site of Si next to vanadium (V, which isn't a vacancy) on a site of Si", "symbol": "Mg_Si–V_Si(-1)", "charge": -1, "series": ["Core-level shifts of Mg in 4H-SiC", "Core-level shifts of V in 4H-SiC", "Core-level shifts of the host's atoms around a guest on a site of Si next to vanadium (V, which isn't a vacancy) on a site of Si in 4H-SiC"], "method": "Every value is calculated by DFT, and not measured, in the plane-wave PAW program VASP 6.6.1. The cell has 160 sites, on a lattice from r²SCAN in our DFT code, with one mean-value k-point, a cutoff of 410 eV and the PAW files C, Mg_GW, Si_GW and V_sv. The start is the lowest state of this charge in an earlier search of many sites, shapes and spins, in r²SCAN and HSE06. Its relaxation is in the meta-GGA r²SCAN, as a closed shell. That state's bonds, charges and core levels are used to choose at most three atoms, within 5.5 Å of the defect. On that structure, r²SCAN, the screened hybrid HSE06 and the GGA PBEsol give each one's binding energy as the difference of two total energies (ΔSCF), without and with a whole core hole. Its electron leaves the cell, the valence electrons relax, and the atoms and the other core electrons are held. The hole has no spin, and there is no spin–orbit coupling. Such an energy holds a constant of the PAW file, so only its shift is given, from a reference in the same supercell. Our own code aligns each cell with the perfect one by its far atoms' core levels, and takes out the potential of a charged defect's images, as Kumagai and Oba's point charges (Phys. Rev. B 89, 195205) in the crystal's calculated static permittivity. Bader charges are from critic2, with the smooth valence density summed in the whole density's basins, so they can differ from all-electron ones. The warm-ups start from neutral atoms' density, which in a charged cell draws a harmless warning from VASP's mixer (BRMIX).", "definitions": "A positive shift is to a higher binding energy. It's that between two peaks of one sample, with one Fermi level, in the limit of few defects. A defect that moves the Fermi level also moves all the peaks together, which isn't counted. A charged defect's own potential is counted, with no screening by free carriers or by a nearby defect of the other sign. The initial-state part is from the Kohn–Sham core level in the ground state, and the screening part is the rest, which is negative where the electrons screen the hole better than at the reference. The final state is the one that an SCF with a closed shell reached, and there are no satellites, widths or intensities. Few atoms lie beside a dilute defect, so a shift doesn't show that its peak could be seen. A small v is a vacancy.", "lab_check": "This method missed its lab check, whose mark was a mean miss of 25%. On 36 shifts of a host's atom with one or two known bonds changed, r²SCAN's mean miss was 0.63 eV, or 56% of the measured shifts' mean size (59% in HSE06 and 52% in PBEsol). Of the 34 that were measured at 0.3 eV or more, it gave 33 the right sign and 1 almost no shift, but it gave the smaller shift of Si–H in silicon the wrong sign. All are lines of O, C, Si, Ge or As, so no metal's line was checked, and none was measured at a lone defect in a bulk crystal. They are of the same bond at a surface, at an interface or in a film, where its strain, screening and charge differ. Our shift was too large in 13 of the 14 where our defect was charged (mostly O–H), and too small in 15 of the 22 where it was neutral. On 6 shifts between two forms of a guest, mostly in heavily doped or implanted samples, r²SCAN's mean miss was 2.55 eV (89%), with every sign right. Most of that miss is from two shifts in SiO₂ between forms of opposite charge, which it made about 2.5 times too large.", "known_error": "In our tests in r²SCAN, a cell about twice as large moved 35 shifts at 16 charged defects by a mean 0.02 eV (1.5% of their mean size) and at most 0.08, and 12 shifts at 6 neutral ones by a mean 0.04 eV (6%) and at most 0.15, at a deep defect in silicon. A cutoff of 600 eV with harder PAW files for the light elements moved 20 shifts by a mean 0.01 eV (0.7%). Like atoms' core levels in the perfect cells differ by up to 0.04 eV, and mostly by under 0.01, so a shift of under 0.1 eV means little. Searching 61 defects again, with three times the random moves, found a lower state at 7 of their 183 stable charges (4%).", "notes": ["In our test on one pair of gas molecules, the frozen core of this PAW file for Mg made the Mg 2p shift 13% larger than all-electron ΔSCF's in PySCF."], "lines": [{"line": "Mg 2p", "atom": "Mg1", "which": "the defect's own Mg", "neighbours_in_r²SCAN": "4 C at 2.07 to 2.14 Å", "Bader_charge_in_r²SCAN_e": 1.57, "against": "the line of Mg_Si(-2) in the same crystal", "shift_eV": {"r²SCAN": 0.69, "HSE06": 0.71, "PBEsol": 0.67}, "agreement_between_methods": "The three methods agree on the sign. They span 0.04 eV, or 6% of their mean size.", "parts_in_r²SCAN_eV": {"initial_state": 0.71, "screening": -0.02}, "alignment_and_images_included_in_r²SCAN_eV": 0.35, "reference_sites_in_r²SCAN": [{"neighbours": "4 C at 2.08 to 2.10 Å", "Bader_charge_e": 1.56}]}, {"line": "V 2p", "atom": "V2", "which": "the defect's own V", "neighbours_in_r²SCAN": "4 C at 1.82 to 1.96 Å", "Bader_charge_in_r²SCAN_e": 1.59, "against": "the line of V_Si(+1) in the same crystal", "note": "With the hole the lowest empty level lies only 0.19 eV in r²SCAN and 0.13 eV in PBEsol above the highest filled one, at this k-point. So some charge may have fallen towards that hole, or another final state may lie close by, and this shift is less sure. With the hole in the reference the lowest empty level lies only 0.17 eV in PBEsol above the highest filled one, at this k-point. So some charge may have fallen towards that hole, or another final state may lie close by, and this shift is less sure.", "shift_eV": {"r²SCAN": -1.12, "HSE06": -1.15, "PBEsol": -1.07}, "agreement_between_methods": "The three methods agree on the sign. They span 0.08 eV, or 7% of their mean size.", "parts_in_r²SCAN_eV": {"initial_state": -1.17, "screening": 0.05}, "alignment_and_images_included_in_r²SCAN_eV": -0.7, "reference_sites_in_r²SCAN": [{"neighbours": "4 C at 1.91 to 1.92 Å", "Bader_charge_e": 1.62}]}, {"line": "C 1s", "atom": "C3", "which": "the C whose bonds the defect changes most, or one of several such, which is on or near a site of its own, 1.8 Å from the nearest part of the defect", "neighbours_in_r²SCAN": "1 V at 1.82 Å, 2 Si at 1.86 Å and 1 Mg at 2.14 Å", "Bader_charge_in_r²SCAN_e": -2.15, "against": "the line of C on the same kind of site in the perfect crystal", "shift_eV": {"r²SCAN": -0.93, "HSE06": -0.87, "PBEsol": -0.88}, "shift_from_the_mean_line_of_all_its_sites_eV": {"r²SCAN": -0.96, "HSE06": -0.9, "PBEsol": -0.9}, "agreement_between_methods": "The three methods agree on the sign. They span 0.06 eV, or 7% of their mean size.", "parts_in_r²SCAN_eV": {"initial_state": -0.56, "screening": -0.37}, "alignment_and_images_included_in_r²SCAN_eV": -0.36, "reference_sites_in_r²SCAN": [{"is_this_atom's": true, "share": 0.5, "neighbours": "4 Si at 1.88 to 1.90 Å", "Bader_charge_e": -2.73, "shift_from_the_mean_eV": -0.03}, {"share": 0.5, "neighbours": "4 Si at 1.89 Å", "Bader_charge_e": -2.73, "shift_from_the_mean_eV": 0.03}]}], "structure_in_r²SCAN": {"shape": "One Mg lies on a 4-fold site of Si, with 4 C at 2.07 to 2.14 Å. One V lies on a 4-fold site of Si, with 4 C at 1.82 to 1.96 Å. Those two atoms are 3.10 Å apart. The site of Si that holds Mg is of kind 1 of 2, which has 4 C at 1.88 to 1.89 Å in the perfect crystal. The site of Si that holds V is of kind 2 of 2, which has 4 C at 1.89 to 1.90 Å in the perfect crystal.", "largest_force_eV_per_Å": 0.02, "triplet_above_the_closed_shell_at_this_structure_and_k_point_eV": 1.59, "nearest_and_most_shifted_atoms": {"columns": "atom, x, y and z (Å from the defect's middle), Bader charge (e), and initial-state shift (eV; C 1s, Mg 2p, Si 2p and V 2p) from its own site in the perfect crystal, or for one of the defect's own atoms from its reference", "rows": ["Mg1 0.001 0.920 1.248 +1.57 +0.71", "V2 0.000 -0.919 -1.248 +1.59 -1.17", "C3 -0.002 -1.104 0.563 -2.15 -0.56", "C4 1.594 -1.808 -1.880 -2.38 -0.10", "C5 -1.598 -1.809 -1.879 -2.39 -0.10", "C6 -0.003 0.952 -1.836 -2.40 -0.28", "C7 -1.716 1.876 0.603 -2.76 -1.64", "C8 1.718 1.882 0.603 -2.76 -1.63", "C9 -0.001 0.885 3.343 -2.74 -1.50", "Si10 1.578 1.813 -1.200 +2.74 -0.59", "Si11 -1.581 1.810 -1.198 +2.74 -0.59", "Si12 -1.559 3.548 1.281 +2.75 -0.65", "Si13 1.560 3.554 1.280 +2.75 -0.65", "Si14 1.544 -3.573 -1.211 +2.72 -0.10", "Si15 -1.545 -3.576 -1.209 +2.72 -0.11", "Si16 1.539 -1.774 -3.771 +2.73 -0.08", "Si17 3.089 0.922 1.285 +2.75 -0.62", "Si18 -3.091 0.919 1.281 +2.75 -0.61", "Si19 1.521 0.018 3.824 +2.74 -0.60"]}, "references": {"Mg_Si(-2)": "One Mg lies on a 4-fold site of Si, with 4 C at 2.08 to 2.10 Å. The site of Si that holds Mg is of kind 1 of 2, which has 4 C at 1.88 to 1.89 Å in the perfect crystal.", "V_Si(+1)": "One V lies on a 4-fold site of Si, with 4 C at 1.91 to 1.92 Å. The site of Si that holds V is of kind 2 of 2, which has 4 C at 1.89 to 1.90 Å in the perfect crystal."}, "primitive_cell_Å": ["3.0779 0.0000 0.0000", "-1.5390 2.6655 0.0000", "0.0000 0.0000 10.0772"], "supercell_matrix": [[0, 4, 0], [2, -1, -1], [-5, -2, 0]], "nearest_image_Å": 12.3}, "run_times": ["r²SCAN relaxation in VASP, with core levels and a triplet's single point, 3 runs (160 atoms): 472 to 731 s each on 16 vCPUs (AMD EPYC, Intel Xeon).", "r²SCAN relaxation of the perfect cell in VASP, with core levels and Bader charges (160 atoms): 369 s on 16 vCPUs (AMD EPYC).", "r²SCAN single point in VASP, and its Bader charges in critic2, 4 runs (160 atoms): 153 to 228 s each on 16 vCPUs (AMD EPYC, Intel Xeon).", "r²SCAN single points without a core hole and with each, in VASP, from a semilocal warm-up, 4 runs (160 atoms): 575 to 1,499 s each on 16 vCPUs (AMD EPYC, Intel Xeon).", "HSE06 single point without a core hole, in VASP, from a semilocal warm-up, 4 runs (160 atoms): 516 to 671 s each on 16 vCPUs (AMD EPYC, Intel Xeon).", "HSE06 single point with a core hole, in VASP, from a semilocal warm-up, 7 runs (160 atoms): 594 to 5,694 s each on 16 vCPUs (AMD EPYC, Intel Xeon).", "PBEsol single points without a core hole and with each, in VASP, from a semilocal warm-up, 4 runs (160 atoms): 136 to 976 s each on 16 vCPUs (AMD EPYC, Intel Xeon).", "PBEsol single point without a core hole, in VASP, from a semilocal warm-up (160 atoms): 72 s on 16 vCPUs (AMD EPYC)."]}